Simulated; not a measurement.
{"formula": "Tm2Pd2In", "space_group": "P4/mbm", "property": "orbital make-up of the electronic states", "method": {"name": "r²SCAN, with Löwdin's projections of the states", "program": "our DFT code", "known_error": "In our tests on 61 crystals, our DFT code and VASP agreed within 0.05 eV on a centre and 1 point on a share nine times in ten, but another choice of orbitals often changes a share by 10 to 60% of itself, and typically moves a centre by 0.1 eV, or by 0.3 for an early metal's d and 0.7 for a metal's p."}, "notes": ["Our DFT code projects the states on free atoms' orbitals, made orthogonal by Löwdin's method, and our own script averages over energy, so counts and shares are approximate.", "A shell's centre is the mean energy of the middle 80% of its filled states, over all its element's atoms, and its marks are the means around their 10% and 90% points. Its count includes its share of the bonds, so a formally empty shell has one too.", "Energies are from the Fermi level, and states are counted down to −12 eV, or −17 for Tm 5d, In 5s and In 5p. A shell may have gaps between its marks, so its centre is a mean and needn't be a level. Weight in a distant band can pull a mark far out, and the centre too.", "Densities of states are of both spins, and are converged to about 5%, except beside narrow peaks and in dips. Those at the Fermi level are averaged over about 0.1 eV, so beside a steep edge they take in its tail.", "The rest of the states lies in shells that aren't named, such as most elements' outer s, or in no orbital, as between the atoms. Most metals' empty p shells aren't projected on, so their neighbours' counts and shares take in part of that weight.", "The d shell of Tm is wide enough to take in part of the neighbours' states, so its weight in the filled states and at the Fermi level can be too high.", "These states are calculated without spin–orbit coupling, which would split In 5p.", "The remaining notes are on the crystal's structure and ground state.", "Tm is calculated as trivalent, with its 4f electrons held in the core, so their moment and levels are left out. Its PAW file is pslibrary's, regenerated with an added f projector that was set by agreement with VASP."], "caution": "The crystal's structure or ground state is in some doubt; see the notes after the results.", "values": {"filled_shells": {"Tm 5d": {"electrons_per_atom": 2.0, "centre_eV": -2.57, "lower_mark_eV": -5.1, "upper_mark_eV": -0.3}, "Pd 4d": {"electrons_per_atom": 9.3, "centre_eV": -3.52, "lower_mark_eV": -4.5, "upper_mark_eV": -2.4}, "In 5s": {"electrons_per_atom": 1.2, "centre_eV": -5.75, "lower_mark_eV": -7.4, "upper_mark_eV": -1.9}, "In 5p": {"electrons_per_atom": 2.3, "centre_eV": -2.34, "lower_mark_eV": -5.1, "upper_mark_eV": -0.3}}, "states_at_the_fermi_level_per_eV_per_atom": 0.46, "mean_states_per_eV_per_atom_in_ranges_from_the_fermi_level": {"−1.5 to 0 eV": 0.47, "−0.3 to 0 eV": 0.55, "0 to 0.3 eV": 0.47, "0 to 1.5 eV": 0.49}, "shares_at_the_fermi_level_percent": {"Tm 5d": 48, "In 5p": 24, "Pd 4d": 10, "In 5s": 1, "the rest": 17}, "states_at_the_fermi_level_per_eV_per_atom_of_its_element": {"Tm 5d": 0.55, "Pd 4d": 0.11, "In 5s": 0.034, "In 5p": 0.56}}, "structure": {"cell": {"a": 7.638, "c": 3.597}, "sites": [["Tm", "4g", 0.1727, 0.6727, 0], ["Pd", "4h", 0.3715, 0.8715, 0.5], ["In", "2b", 0, 0, 0.5]], "relaxed_in": "r²SCAN", "starting_structure": "a calculated one from the Materials Project"}, "ground_state": {"method": "r²SCAN", "program": "our DFT code", "energy_above_hull_meV_per_atom": 0, "magnetic_order_without_4f_moments": "none"}, "notes_on_the_results": {"notes": ["Within 1.5 eV of the Fermi level the density of states, per eV and atom and averaged over about 0.1 eV, is highest (0.66) at +0.45 eV. Within 1.5 eV of the Fermi level it is lowest (0.35) at +1.15 eV.", "The remaining notes are on the crystal's structure and ground state.", "Learned potentials relaxed some other structures of this formula and put them higher, and DFT didn't calculate them, so one may still be lower."]}, "run_times": {"this_property": ["Our DFT code, r²SCAN single point with density of states (10 atoms, 250 k-points, 1,458-point k-mesh for the density of states): 21 s on 16 vCPUs (AMD EPYC)."]}}